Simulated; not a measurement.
{"material": "amorphous Al₀.₇B₀.₃O₀.₉₁N₀.₃₉ on GaN", "family": "amorphous insulators on GaN and silicon carbide", "design": {"channel": "GaN", "host": "Al", "guest": "B", "share": 0.3, "nitrogen": 0.3}, "what": "one periodic stack of amorphous Al₀.₇B₀.₃O₀.₉₁N₀.₃₉ and GaN(0001), with two interfaces", "formula": "Al42Ga120B18H18N146O60", "method": "Quenched from the melt with the learned potential PET-MAD, and partly relaxed in r²SCAN with the channel's inner planes held. The barriers use this stack's line-up, HSE06 edges for the channel, and dielectric-dependent PBE0 edges for the vibrating glass. The channel is two mirrored halves, whose backs are capped with hydrogen and face each other across a gap.", "check_against_measurements": {"summary": "Barriers for holes were compared with 18 photoemission values from three groups, mostly of simple oxides on GaN. A change of insulator within one group's values was 0.63 eV off, against 1.03 eV for predicting no change, but among the metal oxides alone it was hardly better than predicting no change. Barriers for electrons failed the same check (1.6 eV off, no better than no change), and oxynitrides, the interface's own dipole and the other properties are unchecked.", "properties": {"barrier for holes": {"bar": "missed, with an error in a change of 0.63 eV, where 0.5 was allowed and predicting no change gives 1.03", "least_change_taken_as_resolved": "0.65 eV"}}, "failed": {"barrier for electrons": "an error in a change of 1.63 eV, against a bar of 0.50 and 1.60 for predicting no change"}}, "known_limit": "Against 12 measured cases on GaN and SiC, ten of this method's conduction edges were within about 0.8 eV, as often high as low. MgO's was about 3 eV too low, and that of an oxide of Al and Ti 1.5 eV too high. So a change in the barrier for electrons between insulators was no better than predicting none.", "caveats": ["By our own rule, a cell is partly crystallised if its cations' strongest Bragg peak is over half a perfect crystal's. Glassy ones have 0.15 to 0.4 of it, and some lie between.", "The hybrid's gaps of these glasses can miss those of real films by about 2 eV either way. Silica's is 9.9 eV against a measured 8.9 (Afanas'ev and Stesmans, 2000), and MgO's barriers on GaN are 2.3 eV for holes and 0.1 for electrons, against a measured 1.2 and 2.8 (Supardan and colleagues, 2019)."], "against_photoemission": "This very pair wasn't compared. In the check's Al₂O₃ on GaN, the insulator's conduction edge over the channel's valence edge is 0.13 eV above the median of 3 series of measurements (whose values span 0.8 eV), and the barrier for holes is within 0.1 eV of the median of 2 series of measurements (whose values span 0.8 eV). Nitrogen moves the valence edge, and this design may miss by another amount.", "quench_ps": 13.8, "partly_crystallised": false, "strongest_bragg_peak_of_the_cations": 0.202, "barriers_ev": {"electrons": 2.73, "holes": 0.544}, "r2scan_gap_at_one_k_point_ev": 1.003, "largest_force_left_ev_angstrom": 0.041, "structure_from_learned_potential": {"lattice_angstrom": [[9.567, 5.524, 0.0], [-9.567, 5.524, 0.0], [0.0, 0.0, 45.884]], "sites_fractional": [["Ga", 0.9926, 0.498, 0.6124], ["Ga", 0.164, 0.8327, 0.6066], ["Ga", 0.9981, 0.9977, 0.6161], ["Ga", 0.163, 0.3384, 0.6144], ["Ga", 0.3331, 0.6623, 0.6107], ["Ga", 0.332, 0.1699, 0.6097], ["Ga", 0.4883, 0.4843, 0.6154], ["Ga", 0.6644, 0.8373, 0.6105], ["Ga", 0.4951, 0.0009, 0.6086], ["Ga", 0.6624, 0.3346, 0.6092], ["Ga", 0.8288, 0.6647, 0.6098], ["Ga", 0.8369, 0.1706, 0.6086], ["N", 0.1653, 0.663, 0.5978], ["N", 0.3297, 0.0025, 0.5956], ["N", 0.1599, 0.1671, 0.6007], ["N", 0.3303, 0.4965, 0.5978], ["N", 0.4965, 0.8326, 0.5968], ["N", 0.4956, 0.3314, 0.5955], ["N", 0.6569, 0.6623, 0.6005], ["N", 0.8351, 0.9988, 0.5978], ["N", 0.6657, 0.1657, 0.5974], ["N", 0.8313, 0.5014, 0.5959], ["N", 0.9958, 0.836, 0.597], ["N", 0.0013, 0.3389, 0.5967], ["Ga", 0.1663, 0.6647, 0.5548], ["Ga", 0.3333, 0.0011, 0.5536], ["Ga", 0.1645, 0.1667, 0.5562], ["Ga", 0.3331, 0.4986, 0.5555], ["Ga", 0.4993, 0.8326, 0.5544], ["Ga", 0.4995, 0.3339, 0.5542], ["Ga", 0.664, 0.6648, 0.5559], ["Ga", 0.8345, 0.9995, 0.5551], ["Ga", 0.6669, 0.167, 0.5544], ["Ga", 0.8339, 0.5003, 0.5542], ["Ga", 0.9986, 0.8346, 0.5546], ["Ga", 0.0016, 0.3352, 0.5547], ["N", 0.0, 0.5, 0.5409], ["N", 0.1667, 0.8333, 0.5409], ["N", 0.0, 0.0, 0.5409], ["N", 0.1667, 0.3333, 0.5409], ["N", 0.3333, 0.6667, 0.5409], ["N", 0.3333, 0.1667, 0.5409], ["N", 0.5, 0.5, 0.5409], ["N", 0.6667, 0.8333, 0.5409], ["N", 0.5, 0.0, 0.5409], ["N", 0.6667, 0.3333, 0.5409], ["N", 0.8333, 0.6667, 0.5409], ["N", 0.8333, 0.1667, 0.5409], ["Ga", 0.0, 0.5, 0.4983], ["Ga", 0.1667, 0.8333, 0.4983], ["Ga", 0.0, 0.0, 0.4983], ["Ga", 0.1667, 0.3333, 0.4983], ["Ga", 0.3333, 0.6667, 0.4983], ["Ga", 0.3333, 0.1667, 0.4983], ["Ga", 0.5, 0.5, 0.4983], ["Ga", 0.6667, 0.8333, 0.4983], ["Ga", 0.5, 0.0, 0.4983], ["Ga", 0.6667, 0.3333, 0.4983], ["Ga", 0.8333, 0.6667, 0.4983], ["Ga", 0.8333, 0.1667, 0.4983], ["N", 0.1667, 0.6667, 0.4843], ["N", 0.3333, 1.0, 0.4843], ["N", 0.1667, 0.1667, 0.4843], ["N", 0.3333, 0.5, 0.4843], ["N", 0.5, 0.8333, 0.4843], ["N", 0.5, 0.3333, 0.4843], ["N", 0.6667, 0.6667, 0.4843], ["N", 0.8333, 1.0, 0.4843], ["N", 0.6667, 0.1667, 0.4843], ["N", 0.8333, 0.5, 0.4843], ["N", 0.0, 0.8333, 0.4843], ["N", 1.0, 0.3333, 0.4843], ["Ga", 0.1667, 0.6667, 0.4417], ["Ga", 0.3333, 1.0, 0.4417], ["Ga", 0.1667, 0.1667, 0.4417], ["Ga", 0.3333, 0.5, 0.4417], ["Ga", 0.5, 0.8333, 0.4417], ["Ga", 0.5, 0.3333, 0.4417], ["Ga", 0.6667, 0.6667, 0.4417], ["Ga", 0.8333, 1.0, 0.4417], ["Ga", 0.6667, 0.1667, 0.4417], ["Ga", 0.8333, 0.5, 0.4417], ["Ga", 0.0, 0.8333, 0.4417], ["Ga", 1.0, 0.3333, 0.4417], ["N", 0.0, 0.5, 0.4277], ["N", 0.1667, 0.8333, 0.4277], ["N", 0.0, 0.0, 0.4277], ["N", 0.1667, 0.3333, 0.4277], ["N", 0.3333, 0.6667, 0.4277], ["N", 0.3333, 0.1667, 0.4277], ["N", 0.5, 0.5, 0.4277], ["N", 0.6667, 0.8333, 0.4277], ["N", 0.5, 0.0, 0.4277], ["N", 0.6667, 0.3333, 0.4277], ["N", 0.8333, 0.6667, 0.4277], ["N", 0.8333, 0.1667, 0.4277], ["Ga", 0.0, 0.5, 0.3851], ["Ga", 0.1667, 0.8333, 0.3851], ["Ga", 0.0, 0.0, 0.3851], ["Ga", 0.1667, 0.3333, 0.3851], ["Ga", 0.3333, 0.6667, 0.3851], ["Ga", 0.3333, 0.1667, 0.3851], ["Ga", 0.5, 0.5, 0.3851], ["Ga", 0.6667, 0.8333, 0.3851], ["Ga", 0.5, 0.0, 0.3851], ["Ga", 0.6667, 0.3333, 0.3851], ["Ga", 0.8333, 0.6667, 0.3851], ["Ga", 0.8333, 0.1667, 0.3851], ["N", 0.1667, 0.6667, 0.3711], ["N", 0.3333, 1.0, 0.3711], ["N", 0.1667, 0.1667, 0.3711], ["N", 0.3333, 0.5, 0.3711], ["N", 0.5, 0.8333, 0.3711], ["N", 0.5, 0.3333, 0.3711], ["N", 0.6667, 0.6667, 0.3711], ["N", 0.8333, 1.0, 0.3711], ["N", 0.6667, 0.1667, 0.3711], ["N", 0.8333, 0.5, 0.3711], ["N", 0.0, 0.8333, 0.3711], ["N", 1.0, 0.3333, 0.3711], ["H", 0.3333, 1.0, 0.3489], ["H", 0.1667, 0.1667, 0.3489], ["H", 0.3333, 0.5, 0.3489], ["H", 0.5, 0.8333, 0.3489], ["H", 0.6667, 0.6667, 0.3489], ["H", 0.6667, 0.1667, 0.3489], ["H", 0.8333, 0.5, 0.3489], ["H", 0.0, 0.8333, 0.3489], ["H", 1.0, 0.3333, 0.3489], ["Ga", 0.0052, 0.5, 0.0024], ["Ga", 0.17, 0.8331, 0.9987], ["Ga", 0.0083, 1.0, 0.0014], ["Ga", 0.1682, 0.332, 0.0017], ["Ga", 0.342, 0.6675, 0.0046], ["Ga", 0.3404, 0.1737, 0.9988], ["Ga", 0.5049, 0.5042, 0.0001], ["Ga", 0.6765, 0.8426, 0.0002], ["Ga", 0.4998, 0.9973, 0.9986], ["Ga", 0.6725, 0.3463, 0.9969], ["Ga", 0.8431, 0.6662, 0.0008], ["Ga", 0.8444, 0.1687, 0.0014], ["N", 0.1729, 0.6685, 0.0144], ["N", 0.3354, 0.0034, 0.0124], ["N", 0.1735, 0.1688, 0.0143], ["N", 0.3347, 0.4968, 0.0151], ["N", 0.5084, 0.8381, 0.0151], ["N", 0.5045, 0.3376, 0.0139], ["N", 0.6753, 0.6723, 0.0123], ["N", 0.8431, 0.0031, 0.0151], ["N", 0.6716, 0.1702, 0.0098], ["N", 0.8386, 0.4989, 0.0153], ["N", 0.0063, 0.8325, 0.0145], ["N", 0.0046, 0.3326, 0.0155], ["Ga", 0.1669, 0.6674, 0.0571], ["Ga", 0.3332, 0.0006, 0.0558], ["Ga", 0.1682, 0.1669, 0.0567], ["Ga", 0.3334, 0.4987, 0.0574], ["Ga", 0.502, 0.8352, 0.0573], ["Ga", 0.5006, 0.3336, 0.0563], ["Ga", 0.668, 0.6676, 0.056], ["Ga", 0.8347, 0.0001, 0.0573], ["Ga", 0.667, 0.1678, 0.0552], ["Ga", 0.833, 0.4991, 0.057], ["Ga", 0.001, 0.8329, 0.0568], ["Ga", 0.0007, 0.3331, 0.0576], ["N", 0.0, 0.5, 0.0706], ["N", 0.1667, 0.8333, 0.0706], ["N", 0.0, 0.0, 0.0706], ["N", 0.1667, 0.3333, 0.0706], ["N", 0.3333, 0.6667, 0.0706], ["N", 0.3333, 0.1667, 0.0706], ["N", 0.5, 0.5, 0.0706], ["N", 0.6667, 0.8333, 0.0706], ["N", 0.5, 0.0, 0.0706], ["N", 0.6667, 0.3333, 0.0706], ["N", 0.8333, 0.6667, 0.0706], ["N", 0.8333, 0.1667, 0.0706], ["Ga", 0.0, 0.5, 0.1132], ["Ga", 0.1667, 0.8333, 0.1132], ["Ga", 0.0, 0.0, 0.1132], ["Ga", 0.1667, 0.3333, 0.1132], ["Ga", 0.3333, 0.6667, 0.1132], ["Ga", 0.3333, 0.1667, 0.1132], ["Ga", 0.5, 0.5, 0.1132], ["Ga", 0.6667, 0.8333, 0.1132], ["Ga", 0.5, 0.0, 0.1132], ["Ga", 0.6667, 0.3333, 0.1132], ["Ga", 0.8333, 0.6667, 0.1132], ["Ga", 0.8333, 0.1667, 0.1132], ["N", 0.1667, 0.6667, 0.1272], ["N", 0.3333, 1.0, 0.1272], ["N", 0.1667, 0.1667, 0.1272], ["N", 0.3333, 0.5, 0.1272], ["N", 0.5, 0.8333, 0.1272], ["N", 0.5, 0.3333, 0.1272], ["N", 0.6667, 0.6667, 0.1272], ["N", 0.8333, 1.0, 0.1272], ["N", 0.6667, 0.1667, 0.1272], ["N", 0.8333, 0.5, 0.1272], ["N", 0.0, 0.8333, 0.1272], ["N", 1.0, 0.3333, 0.1272], ["Ga", 0.1667, 0.6667, 0.1698], ["Ga", 0.3333, 1.0, 0.1698], ["Ga", 0.1667, 0.1667, 0.1698], ["Ga", 0.3333, 0.5, 0.1698], ["Ga", 0.5, 0.8333, 0.1698], ["Ga", 0.5, 0.3333, 0.1698], ["Ga", 0.6667, 0.6667, 0.1698], ["Ga", 0.8333, 1.0, 0.1698], ["Ga", 0.6667, 0.1667, 0.1698], ["Ga", 0.8333, 0.5, 0.1698], ["Ga", 0.0, 0.8333, 0.1698], ["Ga", 1.0, 0.3333, 0.1698], ["N", 0.0, 0.5, 0.1838], ["N", 0.1667, 0.8333, 0.1838], ["N", 0.0, 0.0, 0.1838], ["N", 0.1667, 0.3333, 0.1838], ["N", 0.3333, 0.6667, 0.1838], ["N", 0.3333, 0.1667, 0.1838], ["N", 0.5, 0.5, 0.1838], ["N", 0.6667, 0.8333, 0.1838], ["N", 0.5, 0.0, 0.1838], ["N", 0.6667, 0.3333, 0.1838], ["N", 0.8333, 0.6667, 0.1838], ["N", 0.8333, 0.1667, 0.1838], ["Ga", 0.0, 0.5, 0.2264], ["Ga", 0.1667, 0.8333, 0.2264], ["Ga", 0.0, 0.0, 0.2264], ["Ga", 0.1667, 0.3333, 0.2264], ["Ga", 0.3333, 0.6667, 0.2264], ["Ga", 0.3333, 0.1667, 0.2264], ["Ga", 0.5, 0.5, 0.2264], ["Ga", 0.6667, 0.8333, 0.2264], ["Ga", 0.5, 0.0, 0.2264], ["Ga", 0.6667, 0.3333, 0.2264], ["Ga", 0.8333, 0.6667, 0.2264], ["Ga", 0.8333, 0.1667, 0.2264], ["N", 0.1667, 0.6667, 0.2404], ["N", 0.3333, 1.0, 0.2404], ["N", 0.1667, 0.1667, 0.2404], ["N", 0.3333, 0.5, 0.2404], ["N", 0.5, 0.8333, 0.2404], ["N", 0.5, 0.3333, 0.2404], ["N", 0.6667, 0.6667, 0.2404], ["N", 0.8333, 1.0, 0.2404], ["N", 0.6667, 0.1667, 0.2404], ["N", 0.8333, 0.5, 0.2404], ["N", 0.0, 0.8333, 0.2404], ["N", 1.0, 0.3333, 0.2404], ["H", 0.3333, 1.0, 0.2626], ["H", 0.1667, 0.1667, 0.2626], ["H", 0.3333, 0.5, 0.2626], ["H", 0.5, 0.8333, 0.2626], ["H", 0.6667, 0.6667, 0.2626], ["H", 0.6667, 0.1667, 0.2626], ["H", 0.8333, 0.5, 0.2626], ["H", 0.0, 0.8333, 0.2626], ["H", 1.0, 0.3333, 0.2626], ["N", 0.0299, 0.3818, 0.7109], ["Al", 0.0209, 0.68, 0.663], ["O", 0.4387, 0.7168, 0.8153], ["Al", 0.5189, 0.3302, 0.9335], ["O", 0.4599, 0.2767, 0.6929], ["N", 0.064, 0.1334, 0.9213], ["Al", 0.0724, 0.1337, 0.8801], ["Al", 0.3271, 0.4934, 0.6702], ["O", 0.4833, 0.5352, 0.9611], ["O", 0.1551, 0.384, 0.6547], ["O", 0.83, 0.6517, 0.8738], ["O", 0.7171, 0.254, 0.8869], ["N", 0.9437, 0.1804, 0.867], ["B", 0.5, 0.9948, 0.8043], ["N", 0.8514, 0.6417, 0.8099], ["N", 0.4752, 0.8614, 0.7012], ["N", 0.3432, 0.5256, 0.7127], ["O", 0.5092, 0.1641, 0.9168], ["O", 0.645, 0.3515, 0.6474], ["Al", 0.7803, 0.4045, 0.6712], ["B", 0.0189, 0.2226, 0.9415], ["B", 0.7971, 0.5205, 0.9475], ["O", 0.8884, 0.1866, 0.6474], ["N", 0.1461, 0.5892, 0.9234], ["B", 0.0255, 0.0625, 0.6874], ["O", 0.2783, 0.0757, 0.7603], ["O", 0.8933, 0.1354, 0.9599], ["O", 0.3036, 0.411, 0.7986], ["O", 0.1468, 0.307, 0.9598], ["N", 0.2775, 0.9186, 0.7013], ["Al", 0.309, 0.7715, 0.943], ["O", 0.8458, 0.3747, 0.8021], ["Al", 0.1694, 0.493, 0.7351], ["Al", 0.7279, 0.5788, 0.8414], ["N", 0.9213, 0.1596, 0.8096], ["N", 0.4215, 0.4126, 0.6534], ["Al", 0.9196, 0.2857, 0.7838], ["O", 0.3626, 0.2235, 0.9584], ["O", 0.5946, 0.6293, 0.7911], ["N", 0.404, 0.85, 0.9076], ["O", 0.0887, 0.019, 0.8087], ["O", 0.7271, 0.4211, 0.8474], ["N", 0.1035, 0.3589, 0.7653], ["Al", 0.2508, 0.8118, 0.7659], ["O", 0.7099, 0.0652, 0.9255], ["O", 0.0131, 0.0887, 0.7538], ["B", 0.3689, 0.4947, 0.9029], ["Al", 0.59, 0.7951, 0.788], ["Al", 0.0381, 0.6836, 0.9328], ["B", 0.2341, 0.365, 0.7734], ["Al", 0.8816, 0.2717, 0.8903], ["N", 0.5293, 0.3319, 0.7986], ["B", 0.7609, 0.0249, 0.948], ["O", 0.5721, 0.7576, 0.7479], ["N", 0.3751, 0.3688, 0.9102], ["Al", 0.182, 0.1288, 0.7404], ["O", 0.864, 0.6793, 0.6496], ["Al", 0.1727, 0.0335, 0.8409], ["O", 0.9373, 0.5221, 0.7534], ["Al", 0.8787, 0.7961, 0.6775], ["Al", 0.9449, 0.5626, 0.7929], ["O", 0.5649, 0.2348, 0.7447], ["B", 0.9291, 0.1716, 0.838], ["Al", 0.9604, 0.8118, 0.8875], ["N", 0.4357, 0.6297, 0.9172], ["N", 0.5403, 0.1052, 0.8247], ["Al", 0.278, 0.7323, 0.8199], ["B", 0.4234, 0.2915, 0.6655], ["N", 0.9684, 0.4978, 0.6543], ["Al", 0.8215, 0.0286, 0.6662], ["B", 0.46, 0.7559, 0.8993], ["O", 0.1416, 0.0961, 0.7022], ["O", 0.9306, 0.8697, 0.9209], ["O", 0.272, 0.6749, 0.7463], ["O", 0.8645, 0.535, 0.9207], ["Al", 0.2456, 0.2519, 0.9375], ["O", 0.6946, 0.9005, 0.9615], ["Al", 0.8555, 0.3625, 0.7236], ["Al", 0.6634, 0.3071, 0.8175], ["B", 0.3963, 0.9175, 0.7144], ["N", 0.2997, 0.9786, 0.8519], ["O", 0.8893, 0.6454, 0.9622], ["Al", 0.1492, 0.5477, 0.8828], ["B", 0.5872, 0.2485, 0.8914], ["O", 0.1624, 0.8338, 0.647], ["Al", 0.4257, 0.7175, 0.7261], ["O", 0.9246, 0.0942, 0.6994], ["O", 0.4881, 0.2116, 0.8657], ["B", 0.4373, 0.6142, 0.9484], ["N", 0.2399, 0.6852, 0.857], ["Al", 0.8043, 0.4708, 0.8832], ["O", 0.7857, 0.8765, 0.7903], ["Al", 0.3094, 0.9815, 0.6639], ["B", 0.394, 0.4458, 0.7294], ["Al", 0.4803, 0.4616, 0.8071], ["O", 0.5257, 0.7702, 0.874], ["O", 0.9642, 0.4481, 0.8774], ["O", 0.1164, 0.8032, 0.743], ["N", 0.9617, 0.9774, 0.6602], ["Al", 0.7791, 0.7114, 0.7861], ["O", 0.2365, 0.2048, 0.8602], ["B", 0.4387, 0.0899, 0.8467], ["Al", 0.4263, 0.2328, 0.7681], ["O", 0.7315, 0.7668, 0.696], ["Al", 0.4189, 0.3374, 0.8701], ["O", 0.4288, 0.9523, 0.744], ["O", 0.1358, 0.6745, 0.7948], ["O", 0.1724, 0.7931, 0.9588], ["O", 0.6628, 0.9008, 0.6502], ["Al", 0.9574, 0.0299, 0.7913], ["N", 0.516, 0.5097, 0.8468], ["O", 0.0525, 0.9957, 0.9632], ["O", 0.7935, 0.2666, 0.6878], ["N", 0.8082, 0.2051, 0.7492], ["O", 0.3596, 0.8927, 0.7987], ["O", 0.0285, 0.9639, 0.8668], ["O", 0.4543, 0.9516, 0.9599], ["Al", 0.4903, 0.8408, 0.6636], ["O", 0.3466, 0.1527, 0.6507], ["O", 0.9922, 0.4531, 0.9638], ["O", 0.4472, 0.9621, 0.648], ["N", 0.313, 0.3273, 0.7492], ["N", 0.6714, 0.408, 0.9584], ["Al", 0.2656, 0.8381, 0.8779], ["O", 0.2866, 0.49, 0.8782], ["O", 0.6149, 0.3901, 0.8982], ["O", 0.9985, 0.3233, 0.9233], ["Al", 0.4332, 0.6282, 0.8505], ["Al", 0.5928, 0.3675, 0.7178], ["O", 0.5406, 0.4968, 0.7285], ["O", 0.1032, 0.7888, 0.899], ["Al", 0.9688, 0.2074, 0.7333], ["Al", 0.9844, 0.3467, 0.6714], ["O", 0.5958, 0.9834, 0.7858], ["Al", 0.666, 0.687, 0.7288], ["B", 0.1407, 0.8386, 0.7137], ["O", 0.8079, 0.6973, 0.7484], ["Al", 0.6116, 0.095, 0.7524], ["B", 0.0095, 0.9896, 0.9354], ["O", 0.3715, 0.675, 0.964], ["N", 0.7765, 0.4737, 0.7083], ["Al", 0.5311, 0.0205, 0.9258], ["Al", 0.9098, 0.6355, 0.7298], ["O", 0.3806, 0.6633, 0.6516], ["B", 0.0528, 0.4633, 0.9379], ["N", 0.007, 0.7579, 0.6979]]}, "structure_after_r2scan": {"lattice_angstrom": [[9.567, 5.524, 0.0], [-9.567, 5.524, 0.0], [0.0, 0.0, 45.884]], "sites_fractional": [["Ga", 0.9915, 0.4976, 0.6128], ["Ga", 0.1632, 0.8321, 0.607], ["Ga", 0.9966, 0.9967, 0.6164], ["Ga", 0.1618, 0.3378, 0.6147], ["Ga", 0.3323, 0.6614, 0.611], ["Ga", 0.3309, 0.1688, 0.61], ["Ga", 0.4867, 0.4829, 0.6157], ["Ga", 0.6631, 0.8367, 0.6107], ["Ga", 0.4942, 0.0001, 0.6091], ["Ga", 0.6618, 0.3342, 0.6094], ["Ga", 0.8278, 0.6641, 0.6101], ["Ga", 0.8362, 0.1698, 0.609], ["N", 0.1648, 0.6627, 0.5979], ["N", 0.329, 0.0018, 0.5957], ["N", 0.159, 0.1666, 0.6007], ["N", 0.3294, 0.4957, 0.5978], ["N", 0.4955, 0.832, 0.5969], ["N", 0.4944, 0.3305, 0.5957], ["N", 0.656, 0.662, 0.6005], ["N", 0.8342, 0.9981, 0.5978], ["N", 0.6649, 0.165, 0.5976], ["N", 0.8305, 0.5011, 0.596], ["N", 0.9951, 0.8355, 0.5971], ["N", 0.0004, 0.3384, 0.5968], ["Ga", 0.1663, 0.6646, 0.555], ["Ga", 0.3332, 0.0011, 0.5538], ["Ga", 0.1643, 0.1667, 0.5564], ["Ga", 0.3329, 0.4985, 0.5557], ["Ga", 0.4992, 0.8326, 0.5545], ["Ga", 0.4993, 0.3338, 0.5543], ["Ga", 0.6639, 0.6648, 0.5562], ["Ga", 0.8345, 0.9995, 0.5553], ["Ga", 0.6668, 0.1669, 0.5547], ["Ga", 0.8338, 0.5003, 0.5544], ["Ga", 0.9985, 0.8346, 0.5548], ["Ga", 0.0016, 0.3353, 0.555], ["N", 0.0, 0.5, 0.5409], ["N", 0.1667, 0.8333, 0.5409], ["N", 0.0, 0.0, 0.5409], ["N", 0.1667, 0.3333, 0.5409], ["N", 0.3333, 0.6667, 0.5409], ["N", 0.3333, 0.1667, 0.5409], ["N", 0.5, 0.5, 0.5409], ["N", 0.6667, 0.8333, 0.5409], ["N", 0.5, 0.0, 0.5409], ["N", 0.6667, 0.3333, 0.5409], ["N", 0.8333, 0.6667, 0.5409], ["N", 0.8333, 0.1667, 0.5409], ["Ga", 0.0, 0.5, 0.4983], ["Ga", 0.1667, 0.8333, 0.4983], ["Ga", 0.0, 0.0, 0.4983], ["Ga", 0.1667, 0.3333, 0.4983], ["Ga", 0.3333, 0.6667, 0.4983], ["Ga", 0.3333, 0.1667, 0.4983], ["Ga", 0.5, 0.5, 0.4983], ["Ga", 0.6667, 0.8333, 0.4983], ["Ga", 0.5, 0.0, 0.4983], ["Ga", 0.6667, 0.3333, 0.4983], ["Ga", 0.8333, 0.6667, 0.4983], ["Ga", 0.8333, 0.1667, 0.4983], ["N", 0.1667, 0.6667, 0.4843], ["N", 0.3333, 1.0, 0.4843], ["N", 0.1667, 0.1667, 0.4843], ["N", 0.3333, 0.5, 0.4843], ["N", 0.5, 0.8333, 0.4843], ["N", 0.5, 0.3333, 0.4843], ["N", 0.6667, 0.6667, 0.4843], ["N", 0.8333, 1.0, 0.4843], ["N", 0.6667, 0.1667, 0.4843], ["N", 0.8333, 0.5, 0.4843], ["N", 0.0, 0.8333, 0.4843], ["N", 1.0, 0.3333, 0.4843], ["Ga", 0.1667, 0.6667, 0.4417], ["Ga", 0.3333, 1.0, 0.4417], ["Ga", 0.1667, 0.1667, 0.4417], ["Ga", 0.3333, 0.5, 0.4417], ["Ga", 0.5, 0.8333, 0.4417], ["Ga", 0.5, 0.3333, 0.4417], ["Ga", 0.6667, 0.6667, 0.4417], ["Ga", 0.8333, 1.0, 0.4417], ["Ga", 0.6667, 0.1667, 0.4417], ["Ga", 0.8333, 0.5, 0.4417], ["Ga", 0.0, 0.8333, 0.4417], ["Ga", 1.0, 0.3333, 0.4417], ["N", 0.0, 0.5, 0.4277], ["N", 0.1667, 0.8333, 0.4277], ["N", 0.0, 0.0, 0.4277], ["N", 0.1667, 0.3333, 0.4277], ["N", 0.3333, 0.6667, 0.4277], ["N", 0.3333, 0.1667, 0.4277], ["N", 0.5, 0.5, 0.4277], ["N", 0.6667, 0.8333, 0.4277], ["N", 0.5, 0.0, 0.4277], ["N", 0.6667, 0.3333, 0.4277], ["N", 0.8333, 0.6667, 0.4277], ["N", 0.8333, 0.1667, 0.4277], ["Ga", 0.0, 0.5, 0.3851], ["Ga", 0.1667, 0.8333, 0.3851], ["Ga", 0.0, 0.0, 0.3851], ["Ga", 0.1667, 0.3333, 0.3851], ["Ga", 0.3333, 0.6667, 0.3851], ["Ga", 0.3333, 0.1667, 0.3851], ["Ga", 0.5, 0.5, 0.3851], ["Ga", 0.6667, 0.8333, 0.3851], ["Ga", 0.5, 0.0, 0.3851], ["Ga", 0.6667, 0.3333, 0.3851], ["Ga", 0.8333, 0.6667, 0.3851], ["Ga", 0.8333, 0.1667, 0.3851], ["N", 0.1667, 0.6667, 0.3711], ["N", 0.3333, 1.0, 0.3711], ["N", 0.1667, 0.1667, 0.3711], ["N", 0.3333, 0.5, 0.3711], ["N", 0.5, 0.8333, 0.3711], ["N", 0.5, 0.3333, 0.3711], ["N", 0.6667, 0.6667, 0.3711], ["N", 0.8333, 1.0, 0.3711], ["N", 0.6667, 0.1667, 0.3711], ["N", 0.8333, 0.5, 0.3711], ["N", 0.0, 0.8333, 0.3711], ["N", 1.0, 0.3333, 0.3711], ["H", 0.3333, 1.0, 0.3489], ["H", 0.1667, 0.1667, 0.3489], ["H", 0.3333, 0.5, 0.3489], ["H", 0.5, 0.8333, 0.3489], ["H", 0.6667, 0.6667, 0.3489], ["H", 0.6667, 0.1667, 0.3489], ["H", 0.8333, 0.5, 0.3489], ["H", 0.0, 0.8333, 0.3489], ["H", 1.0, 0.3333, 0.3489], ["Ga", 0.0037, 0.4993, 0.0021], ["Ga", 0.1687, 0.8328, 0.9984], ["Ga", 0.0064, 0.9992, 0.0012], ["Ga", 0.1667, 0.3317, 0.0014], ["Ga", 0.3407, 0.6673, 0.0042], ["Ga", 0.3384, 0.1733, 0.9987], ["Ga", 0.5039, 0.5039, 0.9998], ["Ga", 0.6747, 0.8419, 0.0], ["Ga", 0.498, 0.9965, 0.9985], ["Ga", 0.6708, 0.3458, 0.9967], ["Ga", 0.8418, 0.666, 0.0005], ["Ga", 0.8431, 0.1683, 0.001], ["N", 0.1718, 0.668, 0.0144], ["N", 0.3339, 0.0031, 0.0125], ["N", 0.1717, 0.1684, 0.0143], ["N", 0.3335, 0.4965, 0.015], ["N", 0.507, 0.8374, 0.0151], ["N", 0.503, 0.3372, 0.014], ["N", 0.6743, 0.672, 0.0124], ["N", 0.8417, 0.0028, 0.0151], ["N", 0.6704, 0.1697, 0.0099], ["N", 0.8375, 0.499, 0.0152], ["N", 0.0052, 0.832, 0.0144], ["N", 0.0034, 0.3322, 0.0154], ["Ga", 0.1668, 0.6673, 0.0568], ["Ga", 0.3329, 0.0006, 0.0556], ["Ga", 0.168, 0.1669, 0.0565], ["Ga", 0.3332, 0.4986, 0.0572], ["Ga", 0.5018, 0.8351, 0.0571], ["Ga", 0.5003, 0.3336, 0.0561], ["Ga", 0.668, 0.6676, 0.0559], ["Ga", 0.8345, 0.0001, 0.057], ["Ga", 0.6668, 0.1677, 0.055], ["Ga", 0.8329, 0.4992, 0.0568], ["Ga", 0.0009, 0.8328, 0.0566], ["Ga", 0.0005, 0.333, 0.0574], ["N", 0.0, 0.5, 0.0706], ["N", 0.1667, 0.8333, 0.0706], ["N", 0.0, 0.0, 0.0706], ["N", 0.1667, 0.3333, 0.0706], ["N", 0.3333, 0.6667, 0.0706], ["N", 0.3333, 0.1667, 0.0706], ["N", 0.5, 0.5, 0.0706], ["N", 0.6667, 0.8333, 0.0706], ["N", 0.5, 0.0, 0.0706], ["N", 0.6667, 0.3333, 0.0706], ["N", 0.8333, 0.6667, 0.0706], ["N", 0.8333, 0.1667, 0.0706], ["Ga", 0.0, 0.5, 0.1132], ["Ga", 0.1667, 0.8333, 0.1132], ["Ga", 0.0, 0.0, 0.1132], ["Ga", 0.1667, 0.3333, 0.1132], ["Ga", 0.3333, 0.6667, 0.1132], ["Ga", 0.3333, 0.1667, 0.1132], ["Ga", 0.5, 0.5, 0.1132], ["Ga", 0.6667, 0.8333, 0.1132], ["Ga", 0.5, 0.0, 0.1132], ["Ga", 0.6667, 0.3333, 0.1132], ["Ga", 0.8333, 0.6667, 0.1132], ["Ga", 0.8333, 0.1667, 0.1132], ["N", 0.1667, 0.6667, 0.1272], ["N", 0.3333, 1.0, 0.1272], ["N", 0.1667, 0.1667, 0.1272], ["N", 0.3333, 0.5, 0.1272], ["N", 0.5, 0.8333, 0.1272], ["N", 0.5, 0.3333, 0.1272], ["N", 0.6667, 0.6667, 0.1272], ["N", 0.8333, 1.0, 0.1272], ["N", 0.6667, 0.1667, 0.1272], ["N", 0.8333, 0.5, 0.1272], ["N", 0.0, 0.8333, 0.1272], ["N", 1.0, 0.3333, 0.1272], ["Ga", 0.1667, 0.6667, 0.1698], ["Ga", 0.3333, 1.0, 0.1698], ["Ga", 0.1667, 0.1667, 0.1698], ["Ga", 0.3333, 0.5, 0.1698], ["Ga", 0.5, 0.8333, 0.1698], ["Ga", 0.5, 0.3333, 0.1698], ["Ga", 0.6667, 0.6667, 0.1698], ["Ga", 0.8333, 1.0, 0.1698], ["Ga", 0.6667, 0.1667, 0.1698], ["Ga", 0.8333, 0.5, 0.1698], ["Ga", 0.0, 0.8333, 0.1698], ["Ga", 1.0, 0.3333, 0.1698], ["N", 0.0, 0.5, 0.1838], ["N", 0.1667, 0.8333, 0.1838], ["N", 0.0, 0.0, 0.1838], ["N", 0.1667, 0.3333, 0.1838], ["N", 0.3333, 0.6667, 0.1838], ["N", 0.3333, 0.1667, 0.1838], ["N", 0.5, 0.5, 0.1838], ["N", 0.6667, 0.8333, 0.1838], ["N", 0.5, 0.0, 0.1838], ["N", 0.6667, 0.3333, 0.1838], ["N", 0.8333, 0.6667, 0.1838], ["N", 0.8333, 0.1667, 0.1838], ["Ga", 0.0, 0.5, 0.2264], ["Ga", 0.1667, 0.8333, 0.2264], ["Ga", 0.0, 0.0, 0.2264], ["Ga", 0.1667, 0.3333, 0.2264], ["Ga", 0.3333, 0.6667, 0.2264], ["Ga", 0.3333, 0.1667, 0.2264], ["Ga", 0.5, 0.5, 0.2264], ["Ga", 0.6667, 0.8333, 0.2264], ["Ga", 0.5, 0.0, 0.2264], ["Ga", 0.6667, 0.3333, 0.2264], ["Ga", 0.8333, 0.6667, 0.2264], ["Ga", 0.8333, 0.1667, 0.2264], ["N", 0.1667, 0.6667, 0.2404], ["N", 0.3333, 1.0, 0.2404], ["N", 0.1667, 0.1667, 0.2404], ["N", 0.3333, 0.5, 0.2404], ["N", 0.5, 0.8333, 0.2404], ["N", 0.5, 0.3333, 0.2404], ["N", 0.6667, 0.6667, 0.2404], ["N", 0.8333, 1.0, 0.2404], ["N", 0.6667, 0.1667, 0.2404], ["N", 0.8333, 0.5, 0.2404], ["N", 0.0, 0.8333, 0.2404], ["N", 1.0, 0.3333, 0.2404], ["H", 0.3333, 1.0, 0.2626], ["H", 0.1667, 0.1667, 0.2626], ["H", 0.3333, 0.5, 0.2626], ["H", 0.5, 0.8333, 0.2626], ["H", 0.6667, 0.6667, 0.2626], ["H", 0.6667, 0.1667, 0.2626], ["H", 0.8333, 0.5, 0.2626], ["H", 0.0, 0.8333, 0.2626], ["H", 1.0, 0.3333, 0.2626], ["N", 0.0273, 0.3792, 0.711], ["Al", 0.0184, 0.6797, 0.6634], ["O", 0.4357, 0.7148, 0.8157], ["Al", 0.5134, 0.3307, 0.9334], ["O", 0.4588, 0.2756, 0.6931], ["N", 0.0577, 0.1316, 0.9215], ["Al", 0.0686, 0.133, 0.88], ["Al", 0.3246, 0.4913, 0.6707], ["O", 0.4837, 0.5374, 0.9613], ["O", 0.1528, 0.3832, 0.6547], ["O", 0.8259, 0.6492, 0.8739], ["O", 0.7142, 0.256, 0.888], ["N", 0.9388, 0.1785, 0.8671], ["B", 0.4968, 0.9917, 0.8046], ["N", 0.8472, 0.6388, 0.81], ["N", 0.4706, 0.8579, 0.7015], ["N", 0.3398, 0.5225, 0.713], ["O", 0.5033, 0.1631, 0.9171], ["O", 0.6437, 0.3514, 0.6475], ["Al", 0.7776, 0.4035, 0.6716], ["B", 0.0133, 0.221, 0.9414], ["B", 0.7921, 0.5187, 0.9474], ["O", 0.8871, 0.1849, 0.6476], ["N", 0.1413, 0.5871, 0.9233], ["B", 0.0224, 0.061, 0.6876], ["O", 0.2745, 0.0733, 0.7606], ["O", 0.887, 0.1338, 0.9599], ["O", 0.2998, 0.4101, 0.799], ["O", 0.1417, 0.3052, 0.96], ["N", 0.2744, 0.9166, 0.7016], ["Al", 0.3016, 0.7655, 0.9423], ["O", 0.8415, 0.373, 0.8023], ["Al", 0.1657, 0.4905, 0.7354], ["Al", 0.725, 0.5764, 0.8413], ["N", 0.915, 0.1569, 0.8096], ["N", 0.4194, 0.4109, 0.6536], ["Al", 0.916, 0.2846, 0.784], ["O", 0.3575, 0.2239, 0.9587], ["O", 0.5916, 0.6273, 0.7917], ["N", 0.3988, 0.8476, 0.9076], ["O", 0.084, 0.018, 0.8092], ["O", 0.7225, 0.4183, 0.8475], ["N", 0.0994, 0.3582, 0.7658], ["Al", 0.247, 0.8082, 0.7663], ["O", 0.7024, 0.0612, 0.9256], ["O", 0.0099, 0.0871, 0.754], ["B", 0.3659, 0.4946, 0.903], ["Al", 0.5865, 0.7925, 0.7883], ["Al", 0.0328, 0.6817, 0.9325], ["B", 0.2293, 0.3633, 0.7739], ["Al", 0.8777, 0.2712, 0.8899], ["N", 0.5234, 0.3288, 0.7992], ["B", 0.7542, 0.0225, 0.948], ["O", 0.568, 0.7535, 0.7482], ["N", 0.3709, 0.3681, 0.9106], ["Al", 0.1787, 0.1268, 0.7407], ["O", 0.8625, 0.6796, 0.6497], ["Al", 0.1694, 0.033, 0.8412], ["O", 0.9337, 0.5199, 0.7536], ["Al", 0.8743, 0.794, 0.6779], ["Al", 0.9411, 0.561, 0.793], ["O", 0.5611, 0.2322, 0.7452], ["B", 0.9229, 0.1688, 0.838], ["Al", 0.9545, 0.8104, 0.8875], ["N", 0.4348, 0.6296, 0.9172], ["N", 0.538, 0.1029, 0.825], ["Al", 0.2739, 0.729, 0.82], ["B", 0.4221, 0.2906, 0.6659], ["N", 0.9664, 0.4974, 0.6545], ["Al", 0.8185, 0.0274, 0.6667], ["B", 0.457, 0.7557, 0.8992], ["O", 0.139, 0.0954, 0.7023], ["O", 0.9238, 0.8679, 0.9209], ["O", 0.2687, 0.6724, 0.7463], ["O", 0.8595, 0.5325, 0.9207], ["Al", 0.2401, 0.2504, 0.9374], ["O", 0.6897, 0.8981, 0.9615], ["Al", 0.8528, 0.3613, 0.724], ["Al", 0.6588, 0.3048, 0.8174], ["B", 0.3931, 0.9152, 0.7148], ["N", 0.297, 0.9793, 0.8521], ["O", 0.8841, 0.6443, 0.962], ["Al", 0.1454, 0.5463, 0.8824], ["B", 0.582, 0.2478, 0.8916], ["O", 0.1604, 0.8333, 0.6473], ["Al", 0.4227, 0.7149, 0.7264], ["O", 0.9204, 0.0906, 0.6998], ["O", 0.485, 0.2104, 0.8659], ["B", 0.4359, 0.6145, 0.9483], ["N", 0.2344, 0.6853, 0.8571], ["Al", 0.7996, 0.4679, 0.8832], ["O", 0.7819, 0.8747, 0.7903], ["Al", 0.3077, 0.9803, 0.6645], ["B", 0.3903, 0.4422, 0.7297], ["Al", 0.476, 0.4595, 0.8074], ["O", 0.5234, 0.7705, 0.8741], ["O", 0.9605, 0.4474, 0.8774], ["O", 0.1123, 0.7994, 0.7433], ["N", 0.959, 0.9761, 0.6603], ["Al", 0.7759, 0.7099, 0.7863], ["O", 0.2336, 0.2047, 0.8605], ["B", 0.4361, 0.089, 0.8467], ["Al", 0.4218, 0.2306, 0.7686], ["O", 0.7254, 0.7617, 0.6959], ["Al", 0.4166, 0.3369, 0.87], ["O", 0.4263, 0.9503, 0.7442], ["O", 0.1319, 0.6716, 0.7948], ["O", 0.1672, 0.7885, 0.959], ["O", 0.6604, 0.8995, 0.6503], ["Al", 0.953, 0.0282, 0.7915], ["N", 0.5136, 0.5089, 0.8472], ["O", 0.0471, 0.9922, 0.9632], ["O", 0.7919, 0.266, 0.6876], ["N", 0.8043, 0.2028, 0.7494], ["O", 0.3562, 0.8898, 0.799], ["O", 0.0254, 0.9632, 0.8671], ["O", 0.4492, 0.9512, 0.9602], ["Al", 0.4877, 0.8384, 0.664], ["O", 0.3454, 0.1516, 0.6508], ["O", 0.9866, 0.4511, 0.9638], ["O", 0.4451, 0.9603, 0.6483], ["N", 0.3095, 0.325, 0.7496], ["N", 0.6664, 0.4071, 0.9585], ["Al", 0.2605, 0.8379, 0.8777], ["O", 0.2837, 0.4907, 0.8785], ["O", 0.6082, 0.3894, 0.8982], ["O", 0.9931, 0.3216, 0.9234], ["Al", 0.4327, 0.6278, 0.8506], ["Al", 0.5907, 0.3656, 0.7185], ["O", 0.5373, 0.4937, 0.7289], ["O", 0.0982, 0.7884, 0.8993], ["Al", 0.9653, 0.2056, 0.7335], ["Al", 0.9812, 0.3448, 0.6718], ["O", 0.5922, 0.9803, 0.786], ["Al", 0.6618, 0.6832, 0.729], ["B", 0.1377, 0.8371, 0.7141], ["O", 0.8044, 0.6961, 0.7486], ["Al", 0.6088, 0.0933, 0.753], ["B", 0.0035, 0.9874, 0.9353], ["O", 0.3679, 0.6739, 0.9638], ["N", 0.7743, 0.4727, 0.7085], ["Al", 0.5239, 0.0181, 0.9258], ["Al", 0.9077, 0.6349, 0.7303], ["O", 0.3787, 0.6613, 0.6516], ["B", 0.048, 0.4613, 0.9379], ["N", 0.0037, 0.7577, 0.6981]]}, "definitions": "The barrier for holes is the channel's valence edge less the insulator's, and that for electrons is the insulator's conduction edge less the channel's. By our own rule, the glass's valence edge passes over one filled level for every 20 anions, which in oxides usually puts it 0.2 to 0.7 eV under the highest, and with nitrogen can put it further. Its conduction edge passes over up to as many empty levels that are spread over fewer than ten atoms.", "run_times": ["r²SCAN and HSE06 on the channel's crystal (4 atoms): 11 s on 16 vCPUs (Intel Xeon).", "melt, quench and vibrations of the glass with PET-MAD, 6 runs (129 atoms): 2,514 to 3,375 s each on 4 vCPUs (AMD EPYC).", "r²SCAN relaxation of the glass in the DFT code, 6 runs (129 atoms): 149 to 229 s each on 16 vCPUs (AMD EPYC, Intel Xeon).", "levels of the glass in the DFT code, once with HSE06 and twice with dielectric-dependent PBE0, 6 runs (129 atoms): 177 to 288 s each on 16 vCPUs (AMD EPYC, Intel Xeon).", "melt and quench of the insulator on the channel with PET-MAD, 10 runs (314 atoms): 921 to 5,056 s each on 16 vCPUs (AMD EPYC, Intel Xeon).", "r²SCAN relaxation of the stack in the DFT code, 10 runs (404 atoms): 384 to 1,443 s each on 16 vCPUs (AMD EPYC, Intel Xeon)."]}